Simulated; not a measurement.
{"formula": "Tl2CaInBr5", "space_group": "Cmc2_1", "property": "Bader charges", "method": {"name": "r²SCAN+rVV10, with Bader's analysis of the density", "program": "our DFT code", "known_error": "In our tests on over 100 crystals, our DFT code's and VASP's mean charges of an element differed by 0.01 e in the median, and by about 0.3 e at most, in perchlorates, where our DFT code's match a calculation with all the electrons."}, "notes": ["Sites are numbered by element in the order of the structure's list, and are given only where an element's atoms differ by 0.05 e or more.", "A Bader charge is not an oxidation state: in a salt it's usually smaller, and in an alloy it also counts how the atoms share the space.", "Our own script averages the atoms' charges, and gives any maximum of the density on a bond between two like atoms of a non-metal or metalloid to those atoms.", "The values leave out spin–orbit coupling.", "The remaining notes are on the crystal's structure and ground state.", "Without spin–orbit coupling, the gap in r²SCAN+rVV10 of a halide of Tl or Pb is typically about 10% too narrow.", "With spin–orbit coupling a gap in r²SCAN+rVV10 is usually too narrow, so it needn't be nearer the real one than the gap without."], "caution": "The crystal's structure or ground state is in some doubt; see the notes after the results.", "values": {"mean_charges_e": {"Tl": 0.69, "Ca": 1.55, "In": 0.71, "Br": -0.73}, "charges_of_unlike_sites_e": {"Br1": -0.71, "Br2": -0.77, "Br3": -0.76, "Br4": -0.74, "Br5": -0.67}, "mean_basin_volumes_Å3": {"Tl": 32.9, "Ca": 13.7, "In": 33.4, "Br": 39.0}}, "structure": {"cell": {"a": 4.188, "b": 19.571, "c": 15.325}, "sites": [["Tl", "4a", 0, 0.0671, 0], ["Tl", "4a", 0, 0.1354, 0.3386], ["Ca", "4a", 0, 0.2425, 0.5994], ["In", "4a", 0, 0.4451, 0.1859], ["Br", "4a", 0, 0.102, 0.5492], ["Br", "4a", 0, 0.2355, -0.0295], ["Br", "4a", 0, 0.2902, 0.2255], ["Br", "4a", 0, 0.3798, 0.6614], ["Br", "4a", 0, 0.4923, 0.8759]], "relaxed_in": "r²SCAN+rVV10", "starting_structure": "a calculated one from the Alexandria database"}, "ground_state": {"method": "r²SCAN+rVV10", "program": "our DFT code", "energy_above_hull_meV_per_atom": 67, "magnetic_order": "none"}, "notes_on_the_results": {"notes": ["The basins leave out 2% of the cell, where the density is under 0.001 electrons per bohr³.", "The remaining notes are on the crystal's structure and ground state.", "The crystal's relaxation moved far from the starting structure."]}, "run_times": {"this_property": ["Our DFT code, r²SCAN+rVV10 single point with Bader charges (18 atoms, 80 k-points): 32 s on 16 vCPUs (Intel Xeon)."]}}